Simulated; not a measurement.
{"formula": "KMgSb", "space_group": "P4/nmm", "property": "lattice thermal conductivity", "of": {"temperature_K": 600}, "method": {"name": "the phonons' Boltzmann equation with three-phonon, four-phonon and isotope scattering, and wave-like tunnelling between branches, on forces from r²SCAN+rVV10", "program": "The DFT code, phono3py 4.13 and FourPhonon 1.3, with our own scripts for the force constants", "known_error": "In our test of r²SCAN near 300 K on 44 crystals that are bonded in three dimensions, it lay typically 13% above single crystals' measured values and 50% above polycrystals', and one in ten was off by a factor of 2."}, "notes": ["The conductivity is a mean over directions, for the perfect lattice as it is at 0 K, whether or not that survives to this temperature.", "The force constants were fitted to the forces in 108 randomly displaced supercells, with Born charges found by perturbation theory with r²SCAN.", "The strongest bonds set the cubic forces' share, which says little of a loosely held atom.", "The carriers' medians are weighted by the heat that each mode carries, and that of the free path needn't be the product of the other two. These medians follow whichever modes still carry the heat, so more scattering can raise them.", "The carriers' speed along a direction is only its part that way, and the figures that name no direction are of the mean.", "Branches are counted from the lowest at each wavevector.", "The phonons' mesh has 2,025 wavevectors, and a listed mode's share of the heat is that of all its equivalent wavevectors together. The modes nearest Γ also stand for the longer waves that the mesh misses, so their shares, and those of the lowest frequencies, depend on the mesh. The four-phonon rates are sampled at random, so the lifetime and share of a mode that is scattered mostly that way can be far off.", "Tunnelling between branches is in the conductivity, and is left out of the shares of the heat and of the medians.", "The grains' walls are taken to scatter every phonon. The values by axis within one grain have the bulk crystal's tunnelling.", "Wavevectors q are in the reciprocal axes of the conventional cell.", "The values leave out spin–orbit coupling.", "The remaining notes are on the crystal's structure and ground state.", "The gap in r²SCAN+rVV10 is typically 20 to 30% too narrow, by our tests.", "With spin–orbit coupling a gap in r²SCAN+rVV10 is usually too narrow, so it needn't be nearer the real one than the gap without."], "caution": "Some of these results are doubtful; see the notes after them.", "structure": {"origin_choice": 2, "cell": {"a": 4.798, "c": 8.18}, "sites": [["K", "2c", 0.25, 0.25, 0.353], ["Mg", "2a", 0.75, 0.25, 0], ["Sb", "2c", 0.25, 0.25, 0.7987]], "relaxed_in": "r²SCAN+rVV10", "starting_structure": "a measured one from the Crystallography Open Database"}, "values": {"conductivity_W_per_m_K": 2.0, "conductivity_by_axis_W_per_m_K": {"a": 2.5, "b": 2.5, "c": 0.9}, "isotopically_pure_conductivity_W_per_m_K": 2.0, "conductivity_in_100_nm_grains_W_per_m_K": 1.6, "conductivity_by_axis_within_one_100_nm_grain_W_per_m_K": {"a": 2.0, "b": 2.0, "c": 0.72}, "frequency_below_which_heat_is_carried_in_100_nm_grains_cm-1": {"50%": 57, "90%": 115}, "percent_of_heat_by_the_lowest_three_branches_in_100_nm_grains": 81, "lattice_thermal_diffusivity_mm2_per_s": 1.5, "isochoric_heat_capacity_MJ_per_m3_K": 1.3, "heat_carriers": {"median_free_path_nm": 15, "median_speed_km_per_s": 2.0, "median_lifetime_ps": 7.2, "percent_of_heat_capacity_that_carries_half_the_heat": 2.9}, "heat_carriers_along_the_best_direction": {"median_speed_km_per_s": 1.6, "median_lifetime_ps": 7.3, "percent_of_heat_capacity_that_carries_half_the_heat": 1.9}, "heat_carriers_along_the_worst_direction": {"median_speed_km_per_s": 1.1, "median_lifetime_ps": 6.8, "percent_of_heat_capacity_that_carries_half_the_heat": 0.88}, "frequency_below_which_heat_is_carried_cm-1": {"50%": 51, "90%": 106}, "percent_of_heat_by_frequency_cm-1": {"0 to 25": 20, "25 to 50": 28, "50 to 75": 33, "75 to 100": 8, "100 to 125": 4, "125 to 150": 0, "150 to 175": 0, "175 to 200": 1, "200 to 225": 3, "over 225": 3}, "percent_of_heat_by_branch": {"1": 28, "2": 29, "3": 27, "4": 2, "5": 1, "6": 1, "7 to 18": 11}, "modes_that_carry_the_most_heat": [{"branch": 3, "at": "q = (1/15, 0, 0)", "equivalent_wavevectors": 4, "frequency_cm-1": 20, "speed_km_per_s": 4.2, "lifetime_ps": 48, "percent_of_heat": 3.7}, {"branch": 3, "at": "q = (1/15, 0, 1/9)", "equivalent_wavevectors": 8, "frequency_cm-1": 24, "speed_km_per_s": 3.7, "lifetime_ps": 22, "percent_of_heat": 2.2}, {"branch": 2, "at": "q = (1/15, 1/15, 1/9)", "equivalent_wavevectors": 8, "frequency_cm-1": 20, "speed_km_per_s": 2.6, "lifetime_ps": 40, "percent_of_heat": 1.9}, {"branch": 2, "at": "q = (1/15, 1/15, 0)", "equivalent_wavevectors": 4, "frequency_cm-1": 18, "speed_km_per_s": 2.8, "lifetime_ps": 63, "percent_of_heat": 1.8}, {"branch": 2, "at": "q = (1/15, 0, 1/9)", "equivalent_wavevectors": 8, "frequency_cm-1": 15, "speed_km_per_s": 2.3, "lifetime_ps": 36, "percent_of_heat": 1.4}, {"branch": 1, "at": "q = (1/15, 0, 0)", "equivalent_wavevectors": 4, "frequency_cm-1": 8, "speed_km_per_s": 1.9, "lifetime_ps": 81, "percent_of_heat": 1.3}, {"branch": 3, "at": "q = (2/15, 1/15, 1/9)", "equivalent_wavevectors": 16, "frequency_cm-1": 43, "speed_km_per_s": 3.6, "lifetime_ps": 8.7, "percent_of_heat": 1.2}, {"branch": 3, "at": "q = (2/15, 0, 1/9)", "equivalent_wavevectors": 8, "frequency_cm-1": 40, "speed_km_per_s": 3.7, "lifetime_ps": 12, "percent_of_heat": 1.0}], "heat_capacity_weighted_anharmonic_linewidth_percent_of_frequency": 3.3, "that_linewidth_without_four_phonon_scattering_percent": 2.1, "cubic_forces_at_classical_thermal_displacements_percent_of_harmonic": 29, "four_phonon_percent_of_heat_carrying_phonons_scattering": 17, "tunnelling_percent_of_conductivity": 5}, "ground_state": {"method": "r²SCAN+rVV10", "program": "dft", "energy_above_hull_meV_per_atom": 0, "magnetic_order": "none"}, "notes_on_the_results": {"notes": ["The conductivity would be 25% higher without four-phonon scattering, and 1% lower in the relaxation-time approximation.", "Our own correction for the longest sound waves, which phono3py's mesh samples poorly, gives 6% of the conductivity.", "Tunnelling isn't calculated again for the mean values without four-phonon scattering, with one isotope of each element and in grains, but is held at 0.09 W/(m K).", "By the fitted force constants, the lowest optical mode at Γ is 80 cm⁻¹, moving the atoms mostly perpendicular to c, with 72% of its kinetic energy on Sb and 26% on K; and the lowest mode of the waves that double the cell, at Z, is 26 cm⁻¹, moving the atoms mostly perpendicular to c, with 72% of its kinetic energy on Sb, 14% on Mg and 13% on K. Under 40 cm⁻¹ the fit can be off by tens of cm⁻¹, and can hide a weak instability.", "A separate calculation of its harmonic spectrum, by frozen waves, found no imaginary mode at its own wavevectors."]}, "run_times": {"this_property": ["Drawing of randomly displaced supercells: 1 s on 4 vCPUs (AMD EPYC).", "r²SCAN+rVV10 single point, 59 runs: from 6 s (24 atoms, 12 k-points) to 16 s (30 atoms, 3×3×3 k-mesh) on 16 vCPUs, summing to 9.3 min.", "r²SCAN+rVV10 single point, 52 runs: from 8 s (18 atoms, 12 k-points) to 45 s (24 atoms, 2×2×2 k-mesh) on 4 vCPUs, summing to 15 min.", "r²SCAN+rVV10 single point (30 atoms, 3×3×3 k-mesh): 3 s on one H100 GPU.", "r²SCAN DFPT permittivity and Born charges with their ground state (6 atoms, 72 k-points, 432-point k-mesh for the density and further k-points of its own for the field's response): 53 s on 4 vCPUs (Intel Xeon 6975P-C).", "phono3py and FourPhonon, phonon Boltzmann transport with three-phonon scattering and randomly sampled four-phonon processes, after a fit of force constants to given forces (6 atoms, 2,025 three-phonon q-points): 4.7 min on 16 vCPUs (AMD EPYC).", "Together these used 4.8 vCPU-hours and 3 s of an H100."]}}